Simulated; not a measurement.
{"formula": "Ba3P14", "space_group": "P2_1/c", "property": "electronic permittivity and Born charges", "method": {"name": "HSE06 perturbation theory, with the ions held, on the structure from r²SCAN", "program": "dft", "known_error": "In our tests of HSE06 on 19 crystals without moments, the electronic permittivity was typically 2% from the measured one, and at worst 35% too low."}, "notes": ["Those differ slightly, which adds to the error of any difference between the runs, and can by itself fail a check.", "The indices and the reflectance, at normal incidence, hold well below the gap and above the vibrations, and the polarisability is by Clausius and Mossotti's relation. A single permittivity is a mean over directions, and the single index and the reflectance follow from the mean electronic permittivity. The principal indices are listed lowest first, and the birefringence is their spread.", "Tensors have x along a and y in the plane of a and b, and a Born tensor is that of the atom at its site's listed position, with a row for each direction of the field. An element's sites are numbered in the structure's order.", "The structure's stability wasn't tested in HSE06.", "The remaining notes are on the crystal's structure and ground state.", "The gap in r²SCAN is typically 20 to 30% too narrow, by our tests."], "structure": {"cell": {"a": 6.563, "b": 13.136, "c": 12.097, "beta": 122.28}, "sites": [["Ba", "2a", 0, 0, 0], ["Ba", "4e", 0.1783, 0.1518, 0.3841], ["P", "4e", 0.0534, 0.1512, 0.6494], ["P", "4e", 0.263, 0.2247, 0.1431], ["P", "4e", 0.2807, 0.011, 0.686], ["P", "4e", 0.296, 0.0864, 0.8557], ["P", "4e", 0.3732, 0.7141, 0.7258], ["P", "4e", 0.3884, 0.6815, 0.5525], ["P", "4e", 0.4083, 0.5632, 0.8142]], "relaxed_in": "r²SCAN", "starting_structure": "a measured one from the Crystallography Open Database"}, "values": {"electronic_permittivity": 6.38, "refractive_index": 2.53, "principal_refractive_indices": [2.478, 2.52, 2.577], "birefringence": 0.1, "reflectance_below_the_gap": 0.187, "electronic_polarisability_Å3_per_formula_unit": 67.6, "electronic_permittivity_tensor": [[6.47, 0, 0.14], [0, 6.14, 0], [0.14, 0, 6.52]], "born_charges_e": [{"site": "Ba1", "mean": 3.08, "tensor": [[2.97, -0.22, 0.57], [0.02, 3.34, -0.48], [0.44, -0.42, 2.92]]}, {"site": "Ba2", "mean": 2.84, "tensor": [[2.77, 0.43, -0.39], [0.39, 2.77, -0.07], [-0.46, -0.21, 2.99]]}, {"site": "P1", "mean": -0.2, "tensor": [[-0.1, 0.23, -0.18], [0.18, -0.05, -0.04], [-0.16, 0.08, -0.44]]}, {"site": "P2", "mean": -1.24, "tensor": [[-1.04, -0.04, 0.36], [-0.12, -1.39, -0.06], [0.36, -0.01, -1.28]]}, {"site": "P3", "mean": -0.38, "tensor": [[-0.25, 0.09, -0.09], [-0.16, -0.69, -0.18], [-0.01, -0.28, -0.21]]}, {"site": "P4", "mean": -0.43, "tensor": [[-0.47, -0.04, 0.43], [-0.18, -0.17, -0.01], [0.51, 0.17, -0.66]]}, {"site": "P5", "mean": 0.09, "tensor": [[-0.33, 0.47, -0.38], [0.32, 0.16, -0.01], [-0.18, -0.06, 0.45]]}, {"site": "P6", "mean": -1.07, "tensor": [[-1.3, -0.28, 0], [-0.42, -1.03, -0.22], [-0.13, -0.17, -0.87]]}, {"site": "P7", "mean": -1.16, "tensor": [[-0.77, -0.39, -0.04], [-0.33, -1.27, 0.05], [-0.14, -0.03, -1.43]]}]}, "ground_state": {"method": "r²SCAN", "program": "dft", "energy_above_hull_meV_per_atom": 0, "magnetic_order": "none"}, "notes_on_the_results": {"notes": ["The field's first k-mesh was too coarse, so HSE06's response is from a finer one."]}, "run_times": {"this_property": ["HSE06 single point (34 atoms, 6 k-points): 34 s on 16 vCPUs (AMD EPYC).", "HSE06 DFPT permittivity and Born charges with their ground state (34 atoms, 6 k-points): 25 min on 32 vCPUs (AMD EPYC).", "r²SCAN DFPT permittivity and Born charges with their ground state (34 atoms, 6 k-points): 2.3 min on 16 vCPUs (AMD EPYC).", "r²SCAN DFPT permittivity and Born charges with their ground state (34 atoms, 16 k-points, further k-points of its own for the field's response): 2.3 min on 16 vCPUs (AMD EPYC).", "HSE06 DFPT permittivity and Born charges with their ground state (34 atoms, 24 k-points, further k-points of its own for the field's response): 5.8 min on 32 vCPUs (AMD EPYC).", "Together these used 18 vCPU-hours."]}}